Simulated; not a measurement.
{"formula": "K4OSe", "space_group": "P2_1/c", "property": "effective masses", "method": {"name": "r²SCAN+rVV10 without spin–orbit coupling or phonons, as the bare bands' conductivity masses, averaged over each edge's carriers at 300 K", "program": "The DFT code and BoltzTraP2 26.3.1", "known_error": "We have no test on bands as narrow as its holes', whose masses depend strongly on the functional, and whose real carriers often hop as small polarons, while in our tests the electrons' masses of 12 semiconductors were 8% off HSE06's."}, "notes": ["A carrier's mass is the harmonic mean over directions.", "The distance to the next band is the least at one k-point, among the states within 0.1 eV of the edge.", "A density-of-states mass gives the effective density of states at 300 K, and can lie under the conductivity mass where a band isn't parabolic.", "The remaining notes are on the crystal's structure and ground state.", "The gap in r²SCAN+rVV10 is typically 20 to 30% too narrow, by our tests."], "values": {"electron_mass_mₑ": 0.38, "electron_masses_by_direction_mₑ": {"along a": 0.33, "normal to the ab plane": 0.38, "along b": 0.43}, "electron_density_of_states_mass_mₑ": 0.37, "effective_density_of_conduction_states_at_300_K_per_cm3": 5.6e+18, "conduction_bottom_at": "Γ", "distance_to_the_next_conduction_band_eV": 1.78, "hole_mass_mₑ": 5.9, "hole_masses_by_direction_mₑ": {"along b": 3.7, "at 2° from the normal to the ab plane": 6.9, "at 2° from a": 10}, "hole_density_of_states_mass_mₑ": 5.1, "effective_density_of_valence_states_at_300_K_per_cm3": 2.9e+20, "valence_top_at": "Γ", "distance_to_the_next_valence_band_eV": 0.0}, "structure": {"cell": {"a": 7.189, "b": 7.452, "c": 6.565, "beta": 91.6}, "sites": [["K", "4e", 0.141, 0.2175, 0.7226], ["K", "4e", 0.3201, 0.6223, 0.5547], ["O", "2a", 0, 0, 0], ["Se", "2d", 0.5, 0, 0.5]], "relaxed_in": "r²SCAN+rVV10", "starting_structure": "a calculated one from the Alexandria database"}, "ground_state": {"method": "r²SCAN+rVV10", "program": "dft", "energy_above_hull_meV_per_atom": 72, "magnetic_order": "none"}, "run_times": {"this_property": ["r²SCAN+rVV10 single point with band energies, 6 runs (12 atoms, 36 k-points): from 7 s (bands at 277 k-points) to 17 s (bands at 143 k-points) on 16 vCPUs, summing to 76 s.", "BoltzTraP2, band interpolation and Boltzmann transport (12 atoms, 7 bands, 547 irreducible k-points): 16 s on 4 vCPUs (AMD EPYC).", "Together these used 21 vCPU-minutes."]}}